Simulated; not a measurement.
{"formula": "GaAlAs2", "space_group": "P-4m2", "property": "point defect", "of": {"defect": "Ga on Al's site"}, "method": {"name": "DD-RSH-CAM supercell at one k-point, with the atoms relaxed from where r²SCAN left them after a search in PBEsol, and corrected for its size, with r²SCAN's changes of energy in a larger supercell of 96 atoms", "program": "VASP 6.6.1, with our DFT code for the band gap and the permittivities, and pydefect 0.10.1 for the correction", "known_error": "This sort of defect wasn't checked systematically, but donors' levels deeper than 0.1 eV were 0.4 eV from measured ones on average, and anion vacancies' 0.2 eV; those tests had no larger supercell and no relaxation in the hybrid."}, "notes": ["Charges from +2 to −2 were calculated, in a supercell of 48 atoms whose images lie 10.6 Å apart. There, at one mean-value k-point, away from Γ, VASP relaxed 15 defect structures with PBEsol, and then, with r²SCAN, the best at each charge that the defect held. A relaxation stops, often at its first step in the second functional, once it is predicted to gain under 4 meV more in the first or 8 meV in the second, and that gain is counted. One that runs out of steps may have up to 50 meV left. The size correction (after Kumagai and Oba) uses a static permittivity of 11.7 to 11.8 by axis.", "An electron that might trap itself beside it wasn't sought. Only the nearest neighbours are listed, so longer bonds may be left out.", "The remaining notes are on the crystal's structure and ground state.", "The gap in r²SCAN is typically 20 to 30% too narrow, by our tests."], "caution": "Some of these results are doubtful; see the notes after them.", "structure": {"cell": {"a": 4.013, "c": 5.668}, "sites": [["Ga", "1a", 0, 0, 0], ["Al", "1c", 0.5, 0.5, 0.5], ["As", "2g", 0, 0.5, 0.2507]], "relaxed_in": "r²SCAN", "starting_structure": "an ordered model of a disordered alloy, made by putting other elements into a structure from the Materials Project or the Crystallography Open Database and relaxing it with the learned potential PET-OMat"}, "values": {"host_band_gap_eV": 2.01, "stable_charges": [0], "transition_levels": []}, "ground_state": {"method": "r²SCAN", "program": "our DFT code", "energy_above_hull_meV_per_atom": 4, "magnetic_order": "none"}, "notes_on_the_results": {"notes": ["VASP then relaxed the perfect cell and two of the defect's structures in DD-RSH-CAM, on the same lattice. The perfect cell's atoms moved by up to 0.02 Å, which gained 0.01 eV, and the defect's structures were given the same moves beforehand. The valence-band top is the perfect cell's highest level, moved by r²SCAN's step from its k-point to the true top. The gap of 2.01 eV is DD-RSH-CAM's by our DFT code on r²SCAN's structure, plus the 0.01 eV by which relaxing widened it at the cell's k-point. DD-RSH-CAM's share of exact exchange falls from 100% at short range to 10% at long range, which is the inverse of the crystal's electronic permittivity, and is half way between at 0.4 Å.", "With r²SCAN, VASP also relaxed the states that are stable or nearly so in a larger supercell, of 96 atoms whose images lie 13.9 Å apart, and corrected them likewise. That changed their energies by 0.00 eV at 0. DD-RSH-CAM wasn't run in that cell, and its energies at those charges are given the same changes.", "The defect is neutral at every Fermi level, with no level found in the gap. No positive state was found to be stable in the gap. No negative state was found to be stable in the gap.", "Counting from the valence-band top, the study from r²SCAN's energies, in HSE06's gap of 1.8 eV, has no level in the gap.", "At a charge of 0, it has 4 As at 2.45 Å, where Al had 4 As at 2.45 Å.", "The defect's own relaxation in DD-RSH-CAM gained 0.00 eV at 0 and 0.02 eV at −2.", "Another form of this crystal is 1 meV per atom lower, so this one may be unstable to a distortion that this supercell can't hold."]}, "run_times": {"this_property": ["Our DFT code, r²SCAN DFPT permittivity and Born charges with their ground state (4 atoms, 150 k-points, 968-point k-mesh for the density and further k-points of its own for the field's response): 30 s on 4 vCPUs (AMD EPYC).", "Our DFT code, RPA@r²SCAN dielectric matrix at one q-point with its ground state (4 atoms, 4 k-points, 819 empty bands, 150 eV screening cutoff): 9 s on 4 vCPUs (AMD EPYC).", "Our DFT code, DD-RSH-CAM single point (4 atoms, 245 k-points): 17 s on 16 vCPUs (AMD EPYC).", "Our DFT code, DD-RSH-CAM's screened stand-in single point with band energies (4 atoms, 245 k-points, bands at 2 k-points): 36 s on 16 vCPUs (AMD EPYC).", "Our DFT code, r²SCAN single point (4 atoms, 96 k-points): 5 s on 4 vCPUs (AMD EPYC).", "Our DFT code, HSE06 single point with band energies (4 atoms, 245 k-points, bands at 2 k-points): 21 s on 16 vCPUs (AMD EPYC).", "Our DFT code, r²SCAN single point with band energies (4 atoms, 245 k-points, bands at 4 k-points): 5 s on 4 vCPUs (AMD EPYC).", "Our DFT code, r²SCAN DFPT Γ-point phonons, permittivity and Born charges with their ground state (4 atoms, 150 k-points, 968-point k-mesh for the density and further k-points of its own for the field's response): 52 s on 4 vCPUs (AMD EPYC).", "pydefect, finite-size charge corrections, 15 runs: 1 to 3 s each on 4 vCPUs (AMD EPYC), summing to 31 s.", "Its runs, timed or not, include those on the perfect crystal, and the semilocal search for the defect's structures."]}}